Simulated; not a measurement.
{"formula": "Ag2PbSnF8", "space_group": "P2/m", "property": "effective masses", "method": {"name": "r²SCAN without spin–orbit coupling or phonons, as the bare bands' conductivity masses, averaged over each edge's carriers at 300 K", "program": "The DFT code and BoltzTraP2 26.3.1", "known_error": "We have no test on bands as narrow as its holes', whose masses depend strongly on the functional, and whose real carriers often hop as small polarons, while in our tests the electrons' masses of 12 semiconductors were 8% off HSE06's."}, "notes": ["A carrier's mass is the harmonic mean over directions.", "The distance to the next band is the least at one k-point, among the states within 0.1 eV of the edge.", "Spin–orbit coupling on its heavy atoms can change the masses markedly.", "Values are capped at 50 mₑ. A heavier mass is only rough, and the interpolation's noise can make it far too light.", "Coordinates of k are in the reciprocal axes of the conventional cell.", "The remaining notes are on the crystal's structure and ground state.", "r²SCAN puts Cu's and Ag's filled d levels too high, so such a compound's gap is typically 1 to 2 eV too narrow, and can close."], "structure": {"cell": {"a": 4.304, "b": 7.649, "c": 5.604, "beta": 97.29}, "sites": [["Ag", "2i", 0, 0.2471, 0], ["Pb", "1g", 0.5, 0, 0.5], ["Sn", "1h", 0.5, 0.5, 0.5], ["F", "2m", -0.0177, 0, 0.2557], ["F", "2n", 0.0983, 0.5, 0.2877], ["F", "4o", 0.4043, 0.3014, 0.7106]], "relaxed_in": "r²SCAN", "starting_structure": "a calculated one from the Alexandria database"}, "values": {"electron_mass_mₑ": 0.95, "electron_masses_by_direction_mₑ": {"at 7° from the normal to the ab plane": 0.65, "at 7° from a": 0.93, "along b": 1.8}, "electron_density_of_states_mass_mₑ": 0.98, "effective_density_of_conduction_states_at_300_K_per_cm3": 2.4e+19, "conduction_bottom_at": "zone-boundary point k = (0, 0.5, 0)", "distance_to_the_next_conduction_band_eV": 1.56, "hole_mass_mₑ": 8.1, "hole_masses_by_direction_mₑ": {"along b": 3.4, "along c": 13, "normal to the bc plane": "over 50"}, "hole_density_of_states_mass_mₑ": 11, "effective_density_of_valence_states_at_300_K_per_cm3": 9e+20, "valence_top_at": "Γ", "distance_to_the_next_valence_band_eV": 0.22}, "ground_state": {"method": "r²SCAN", "program": "dft", "energy_above_hull_meV_per_atom": 42, "magnetic_order": "none"}, "notes_on_the_results": {"notes": ["Holes, whose edge lies at Γ: 3.43 mₑ along b, 13.1 along c and 200 normal to the bc plane, with a harmonic mean of 8.05. Their density-of-states mass, with all bands and valleys, is 10.9 mₑ. At the edge's own wavevector, the next band lies 0.42 eV lower. Among the states within 0.1 eV of the edge, that vertical distance falls to about 0.22 eV."]}, "run_times": {"this_property": ["r²SCAN single point with band energies, 5 runs (12 atoms, 48 k-points): from 6 s (bands at 92 k-points) to 15 s (bands at 320 k-points) on 16 vCPUs (Intel Xeon), summing to 51 s.", "BoltzTraP2, band interpolation and Boltzmann transport (12 atoms, 3 bands, 544 irreducible k-points): 8 s on 4 vCPUs (AMD EPYC).", "Together these used 14 vCPU-minutes."]}}